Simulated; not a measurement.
{"formula": "TlPb2LaBr8", "space_group": "P2/m", "property": "electric field gradients and quadrupole couplings", "method": {"name": "r²SCAN+rVV10", "program": "dft", "known_error": "In our tests on 74 crystals, 83 quadrupole couplings of various elements lay typically 10% from the measured ones, and within 25% four times in five, though small ones can be far off."}, "notes": ["The gradients are for atoms at rest. Vzz is the tensor's principal value of largest size. A coupling is the size of eQVzz/h, for the isotope's tabulated quadrupole moment Q (Stone, IAEA, INDC(NDS)-0833, 2021). A site's number counts its element's sites in the structure's order.", "Spin–orbit coupling is left out, which can move the gradients at and beside Tl and Pb. In our tests it moved some heavy elements' by next to nothing, and Bi's in Bi₂Se₃ by over half.", "We haven't compared a gradient at Tl and Pb with measurement, so the known error doesn't cover it.", "The remaining notes are on the crystal's structure and ground state.", "Without spin–orbit coupling, the gap in r²SCAN+rVV10 of a halide of Tl or Pb is typically about 10% too narrow.", "With spin–orbit coupling a gap in r²SCAN+rVV10 is usually too narrow, so it needn't be nearer the real one than the gap without."], "structure": {"cell": {"a": 6.872, "b": 9.162, "c": 7.136, "beta": 90.55}, "sites": [["Tl", "1a", 0, 0, 0], ["Pb", "2l", 0.5, 0.2446, 0.5], ["La", "1b", 0, 0.5, 0], ["Br", "2m", 0.2554, 0, 0.6245], ["Br", "2n", 0.2378, 0.5, 0.6543], ["Br", "4o", 0.2599, 0.2719, 0.1451]], "relaxed_in": "r²SCAN+rVV10", "starting_structure": "a calculated one from the Alexandria database"}, "values": {"sites": {"Tl": {"Vzz_1e21_V_per_m2": 3.65, "asymmetry": 0.65}, "Pb": {"Vzz_1e21_V_per_m2": -8.1, "asymmetry": 0.57}, "La": {"Vzz_1e21_V_per_m2": 3.05, "asymmetry": 0.69, "isotope": "139La", "quadrupole_coupling_size_MHz": 15.2, "highest_NQR_line_MHz": 3.09}, "Br1": {"Vzz_1e21_V_per_m2": -16.0, "asymmetry": 0.39, "Vzz_axis": "at 85° to its shortest bond (to Pb)", "isotope": "79Br", "quadrupole_coupling_size_MHz": 120, "highest_NQR_line_MHz": 61.3}, "Br2": {"Vzz_1e21_V_per_m2": -13.3, "asymmetry": 0.32, "Vzz_axis": "at 77° to its shortest bond (to La)", "isotope": "79Br", "quadrupole_coupling_size_MHz": 99.1, "highest_NQR_line_MHz": 50.4}, "Br3": {"Vzz_1e21_V_per_m2": 12.6, "asymmetry": 0.64, "Vzz_axis": "towards a neighbouring Pb", "isotope": "79Br", "quadrupole_coupling_size_MHz": 93.8, "highest_NQR_line_MHz": 50.0}}}, "ground_state": {"method": "r²SCAN+rVV10", "program": "dft", "energy_above_hull_meV_per_atom": 91, "magnetic_order": "none"}, "notes_on_the_results": {"notes": ["By Löwdin's projections, Br1's p orbital along the axis of Vzz holds 1.92 electrons, and the two across it 1.73 each on average; Br2's p orbital along the axis of Vzz holds 1.90 electrons, and the two across it 1.76 each on average; Br3's p orbital along the axis of Vzz holds 1.70 electrons, and the two across it 1.84 each on average. These counts move charge from anions to cations, so they compare only between sites with like neighbours, and to about 0.03 electron. In our tests an imbalance of under 0.2 electron followed the gradient poorly."]}, "run_times": {"this_property": ["r²SCAN+rVV10 single point with electric field gradients (12 atoms, 96 k-points): 16 s on 16 vCPUs (Intel Xeon).", "r²SCAN+rVV10 single point (12 atoms, 96 k-points): 17 s on 16 vCPUs (Intel Xeon).", "Together these used 8.8 vCPU-minutes."]}}